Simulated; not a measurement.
{"formula": "CuTe", "space_group": "Pmmn", "property": "sound speeds, the Debye temperature, and rough estimates of the thermal conductivity", "method": {"name": "Christoffel's equation for sound, starting from the crystal as relaxed in PBE+D3", "program": "dft", "run_in": "PBE+D3", "by_quantity": ["Debye temperature, longitudinal speed of sound, transverse speed of sound: PBE+D3, from the elastic constants"], "in_general": "The elastic constants, from strained cells in the ground state's own method, give the speeds and the Debye temperature. Cahill's model gives the conductivity of a glass, and Slack's formula a rough one for the crystal, with no scattering calculated and the anharmonicity guessed from Poisson's ratio. In our test on 51 measured crystals, with r²SCAN's elastic constants, Slack's was typically off by a factor of 2.6, either way. The ground state's own program gives the stresses. Our own scripts fit the elastic constants to them, and apply the published formulas."}, "values": {"longitudinal_sound_speed_of_a_polycrystal_in_km/s": 3.09, "shear_sound_speed_of_a_polycrystal_in_km/s": 1.78, "Debye_mean_of_the_sound_speeds_in_km/s": 1.94, "highest_sound_speed_in_any_direction_in_km/s": 3.75, "lowest_sound_speed_in_any_direction_in_km/s": 1.49, "acoustic_impedance_of_a_polycrystal_in_MRayl": 23.0, "Debye_temperature_from_the_elastic_constants_in_K": 209, "least_lattice_thermal_conductivity_at_300_K_by_Cahill's_model_in_W/(m_K)": 0.47, "lattice_thermal_conductivity_at_300_K_by_Slack's_formula_in_W/(m_K)": null}, "structure": {"origin_choice": 2, "cell": {"a": 3.15, "b": 3.979, "c": 6.802}, "sites": [["Cu", "2a", 0.25, 0.25, 0.0432], ["Te", "2b", 0.25, 0.75, 0.2863]], "relaxed_in": "PBE+D3", "starting_structure": "a measured one from the Crystallography Open Database"}, "notes_on_the_results": {"notes": ["Sound, from the elastic constants by the DFT code's PBE+D3: in a polycrystal 3.09 km/s lengthwise and 1.78 in shear, from a bulk modulus of 39.9 GPa, a shear modulus of 23.5 GPa and a density of 7.45 g/cm³. Its acoustic impedance is 23.0 MRayl.", "The three waves' speeds in km/s are 3.25, 1.83 and 1.49 along a; 3.75, 2.08 and 1.83 along b; 2.46, 2.08 and 1.49 along c. Over all directions they range from 1.49 to 3.75.", "Debye temperature: 209 K, from a mean speed of 1.94 km/s, which is over the single crystal's directions and weights the slowest waves most.", "Cahill's model gives 0.47 W/(m K) at 300 K for the conductivity that its lattice would have as a glass, which is roughly the least that it could have.", "In PBE+D3 it is a metal, whose electrons carry and scatter heat, so Slack's estimate is left out."]}, "run_times": {"this_calculation": ["PBE+D3 relaxation in a fixed cell for the elastic constants, 6 runs (4 atoms, 4,807 k-points): from 31 s (4 steps) to 3.0 min (5 steps) on 16 vCPUs, summing to 6.2 min."]}}